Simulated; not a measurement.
{"formula": "SrCaSn", "space_group": "Pnma", "property": "self-trapping of a carrier as a small polaron", "of": {"carrier": "hole"}, "method": {"name": "r²SCAN supercell at one k-point, searched from several distortions in PBEsol, with the carrier's self-interaction avoided by taking its energy from an orbital of the distorted, neutral cell and its forces from a run with a twentieth of it", "program": "VASP 6.6.1, with our DFT code for the permittivities", "known_error": "In 34 cases in oxides and halides, of which only three were free holes, it agreed with measurement on whether a carrier traps itself."}, "notes": ["A starting distortion around a single atom was calculated for Sn and Ca, and for no other element.", "The values leave out spin–orbit coupling."], "values": {"trapping_energy_eV": 0.0}, "structure": {"cell": {"a": 8.455, "b": 5.17, "c": 9.609}, "sites": [["Sr", "4c", 0.0211, 0.25, 0.1821], ["Ca", "4c", 0.1488, 0.25, 0.5714], ["Sn", "4c", 0.2652, 0.25, 0.8916]], "relaxed_in": "r²SCAN", "starting_structure": "a measured one from the Crystallography Open Database"}, "ground_state": {"method": "r²SCAN", "program": "our DFT code", "energy_above_hull_meV_per_atom": 0, "magnetic_order": "none"}, "notes_on_the_results": {"notes": ["The supercell has 48 atoms, and its images lie 12.8 Å apart. In that cell, at one mean-value k-point, away from Γ, VASP relaxed two starting distortions with PBEsol, in which none bound the hole, and then the likeliest of them with r²SCAN. In r²SCAN, at that k-point, the undistorted cell's highest filled orbital is 68% on Sn, 21% on Ca and 11% on Sr, counting only what lies within spheres about the atoms.", "No self-trapped hole was found. From the likeliest starting structure it spread too far to count as localised in both functionals, even when the forces that it exerts on the atoms were artificially increased. So the trapping energy is given as 0. A large polaron, wider than the cell, isn't ruled out.", "The remaining notes are on the crystal's structure and ground state.", "At its size, the gap in r²SCAN is typically 20 to 40% too narrow, by our tests, and can be under half the real one."]}, "run_times": {"this_property": ["Our DFT code, r²SCAN single point, 2 runs (12 atoms): 11 s (24 k-points) and 19 s (90 k-points) on 4 vCPUs (AMD EPYC).", "Our DFT code, r²SCAN DFPT Γ-point phonons, permittivity and Born charges with their ground state (12 atoms, 90 k-points, further k-points of its own for the field's response): 2.3 min on 16 vCPUs (AMD EPYC)."]}}